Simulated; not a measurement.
{"formula": "Ce2Pd21Si6", "space_group": "Fm-3m", "property": "magnetic ground state among collinear orders", "method": {"name": "r²SCAN", "program": "dft", "known_error": "On compounds of Ce, Yb and the actinides in our tests, it told rightly whether a magnet has a net moment or is an antiferromagnet in 29 of 41, and gave moments to 30 of 43 that have no magnetic order. Its competing phases and elements may have used any of our builds. Put on one zero, their energies agreed within 0.13 meV per atom in nine of ten, but about one magnetic run in fifty ended in another state."}, "notes": ["The moments are spins alone, and a site's is that within a sphere whose radius is about 0.4 of its atom's shortest bond.", "The polarisation is averaged over about 0.1 eV.", "r²SCAN leaves the 4f electron of trivalent Ce at the Fermi level, which can make an insulator a metal. A partly filled 4f shell has several states in r²SCAN, and a calculation can end in one that is up to 0.1 eV per atom above the lowest.", "r²SCAN can give a metal moments that are too large, or that the real one lacks, and can choose the wrong order.", "The moment on Ce is the spin alone, without the orbital moment, which opposes the spin and is usually larger."], "caution": "Some of these results are doubtful; see the notes after them.", "values": {"magnetic_order": "ferromagnetic", "kind_of_order_is_decided_in_this_method": false, "net_moment_μB_per_formula_unit": 1.66, "magnetisation_T": 0.043, "site_moments_μB": {"Ce": 0.82}, "spin_polarisation_at_fermi_level_percent": 23, "list_of_orders": [{"order": "spins opposed in all of the Ce–Ce pairs at 6.10 Å", "energy_meV_per_magnetic_atom": -2.0}, {"order": "spins opposed in half of the Ce–Ce pairs at 6.10 Å", "energy_meV_per_magnetic_atom": -1.0}, {"order": "spins opposed in 2/3 of the Ce–Ce pairs at 6.10 Å", "energy_meV_per_magnetic_atom": -0.7}, {"order": "parallel spins", "energy_meV_per_magnetic_atom": 0}]}, "structure": {"cell": {"a": 12.198}, "sites": [["Ce", "8c", 0.25, 0.25, 0.25], ["Pd", "4a", 0, 0, 0], ["Pd", "32f", 0.3851, 0.3851, 0.3851], ["Pd", "48h", 0, 0.1727, 0.1727], ["Si", "24e", 0.2631, 0, 0]], "relaxed_in": "r²SCAN", "starting_structure": "a calculated one from the Materials Project"}, "ground_state": {"method": "r²SCAN", "program": "dft", "energy_above_hull_meV_per_atom": 0}, "notes_on_the_results": {"notes": ["By their coarse meshes of k-points, the list's energies can be several meV off.", "The magnetic order is undecided, since the lowest states are too close to rank with confidence. One of them has opposed spins and no net moment, and the values are for another.", "This is the lowest state found from six collinear starts. The list's distances and energies, per Ce, are from rougher runs with fewer k-points, on the structure relaxed from parallel spins. With the full k-points, and relaxed only where that promised a gain, the best other state lies 0.9 meV per Ce higher. The list leaves out further states, from +0.4 up."]}}